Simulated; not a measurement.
{"material": "amorphous Si₈₁B₁₉ oxynitride with 50% N", "family": "silicate glasses and oxynitrides", "design": {"base": "Si", "second": "B", "second_percent": 19, "third": null, "third_percent": 0, "fourth": null, "fourth_percent": 0, "nitrogen": 50}, "nominal_atomic_percent": {"B": 7.53, "N": 30.19, "O": 30.19, "Si": 32.09}, "method": "The learned potential PET-MAD-S 1.6 cooled 6 melts of about 99 atoms (starting temperature 4000 to 4400 K) at 110 to 120 K/ps, with its pressure corrected to DFT's, to 45% of their starting temperature, and then to 300 K in a few ps. r²SCAN+rVV10 then relaxed each glass's atoms and volume at 0 K. Springs kept the hot anions from pairing. So fast a quench leaves more disorder than a real glass has, and the composition may really crystallise or unmix. VASP then calculated the cells in r²SCAN+rVV10 at one k-point, without spin. A learned potential proposes how the ions follow a strain or a field, and directions in which it slides are pinned. That can leave one cell's modulus a fifth too high. The moduli are Voigt's averages, an upper bound. Neighbours are counted within 1.32 times the cation's usual distance to its three nearest anions, and their means are over the cations. The mean bond length averages each kind of bond's median. The formation energy is from the elements' crystals and molecules, with no correction. The electrons' responses are plain r²SCAN's. The spectrum is of independent electrons on a finer mesh, with the empty bands raised by HSE06's shift. Tauc's line is fitted where α is 30,000 to 200,000 per cm, and no gap is given where it ends well below the cells' lowest transitions. The index is at 633 nm, from ε∞ in a finite field, with that spectrum's dispersion.", "check_against_measurements": {"summary": "Against measurements on dense films and bulk glasses of oxides and oxynitrides, this method's mean error, and its root-mean-square error in a change, were: density 1% low and 5% (45 cases); Young's modulus 18% low and 21% (29 cases); index 1% high and 3% (34 cases); dielectric constant κ 3% low and 37% (76 cases); Tauc gap 13% low and 23% (31 cases, and 1 with no value). Over amorphous materials of all sorts, they were 1% high and 2% for 50 bond lengths, and 1% high and 13% for 53 coordination numbers. No formation energy or thermal conductivity was compared.", "properties": {"density": {"bar": "met", "least_change_taken_as_resolved": "12%"}, "Young's modulus": {"bar": "missed, with an error in a change of 21% (23% among films), against a bar of 11% and 64% for predicting no change", "least_change_taken_as_resolved": "26%"}, "refractive index": {"bar": "missed, with an error in a change of 4.1% among films, against a bar of 3.5% and 19% for predicting no change", "least_change_taken_as_resolved": "7%"}, "dielectric constant κ": {"bar": "missed, with an error in a change of 37% (45% among films), against a bar of 15% and 90% for predicting no change", "least_change_taken_as_resolved": "57%"}, "Tauc gap": {"bar": "missed, with an error in a change of 23%, against a bar of 9% and 39% for predicting no change", "least_change_taken_as_resolved": "26%"}, "mean bond length": {"bar": "missed, with an error in a change of 2.7% among films, against a bar of 2% and 22% for predicting no change", "least_change_taken_as_resolved": "4%"}, "mean coordination number": {"bar": "missed, with an error in a change of 13% (15% among films), against a bar of 10% and 69% for predicting no change", "least_change_taken_as_resolved": "17%"}}}, "caution": "Some of these results are doubtful; see the notes after them.", "density_g_per_cm3": {"mean": 2.482, "standard_error": 0.067, "cells": 6}, "youngs_modulus_gpa": {"mean": 124.848, "standard_error": 11.044, "cells": 6}, "refractive_index": {"mean": 1.728, "standard_error": 0.015, "cells": 4}, "static_dielectric_constant": {"mean": 5.514, "standard_error": 0.143, "cells": 4}, "tauc_gap_ev": {"mean": 5.03, "standard_error": 0.099, "cells": 4}, "mean_coordination": {"mean": 3.774, "standard_error": 0.023, "cells": 6}, "mean_bond_length_angstrom": {"mean": 1.651, "standard_error": 0.002, "cells": 6}, "formation_energy_ev_per_atom": {"mean": -1.841, "standard_error": 0.014, "cells": 6}, "neighbours": {"B": {"N": {"number": 2.0, "median_distance_angstrom": 1.447}, "O": {"number": 0.822, "median_distance_angstrom": 1.368}}, "N": {"B": {"number": 0.503, "median_distance_angstrom": 1.447}, "Si": {"number": 2.413, "median_distance_angstrom": 1.733}}, "O": {"B": {"number": 0.207, "median_distance_angstrom": 1.368}, "Si": {"number": 1.832, "median_distance_angstrom": 1.63}}, "Si": {"N": {"number": 2.274, "median_distance_angstrom": 1.733}, "O": {"number": 1.726, "median_distance_angstrom": 1.63}}}, "spectrum": {"note": "Near and below the gap it includes the defect states that so fast a quench leaves.", "photon_energy_ev": [4.0, 4.5, 5.0, 5.5, 6.0, 6.5, 7.0, 7.5, 8.0], "epsilon_2": [0.002, 0.007, 0.017, 0.08, 0.27, 0.422, 0.74, 1.095, 1.521]}, "notes_on_the_results": {"known_limit": "Over the 6 cells of amorphous Si₈₁B₁₉ oxynitride with 50% N, 8 of the 45 B atoms have only two neighbours. The learned potential's fast quench often leaves such atoms, so boron's coordination here, and the properties that depend on it, needn't be a real glass's.", "remarks": ["HSE06's highest filled and lowest empty levels at Γ, which may be a defect's, lie 4.73, 4.71, 4.80, 3.93 eV apart in the cells. It puts the six levels on each side of the gap 0.95 eV further apart, on average, than r²SCAN does.", "Tauc's line is fitted to the cells' mean r²SCAN spectrum of independent electrons, raised by that much, where α is 30,000 to 200,000 cm⁻¹. α first reaches 10,000 cm⁻¹ at 5.45 eV and 100,000 cm⁻¹ at 6.85 eV.", "The cells' own indices are 1.725, 1.752, 1.750, 1.686, and those cells' mean density is 2.545 g/cm³."]}, "run_times": ["melt and quench on the learned potential PET-MAD-S 1.6 (with VASP's single points, to correct its pressure), 6 runs (96 to 101 atoms): 6,659 to 8,350 s each on 4 vCPUs (AMD EPYC).", "r²SCAN+rVV10 relaxation in VASP, 6 runs (96 to 101 atoms): 214 to 578 s each on 16 vCPUs (AMD EPYC, Intel Xeon).", "r²SCAN response to a field in VASP, 4 runs (96 to 101 atoms): 630 to 1,357 s each on 16 vCPUs (AMD EPYC, Intel Xeon).", "r²SCAN+rVV10 force constants in VASP, 4 runs (96 to 101 atoms): 270 to 618 s each on 16 vCPUs (AMD EPYC, Intel Xeon).", "r²SCAN+rVV10 elastic constants in VASP, 6 runs (96 to 101 atoms): 465 to 1,030 s each on 16 vCPUs (AMD EPYC).", "HSE06 levels in VASP, 4 runs (96 to 101 atoms): 73 to 120 s each on 16 vCPUs (AMD EPYC).", "r²SCAN optical spectrum in VASP, 4 runs (96 to 101 atoms): 293 to 480 s each on 16 vCPUs (AMD EPYC, Intel Xeon).", "r²SCAN response to a field in VASP (again, by damped steps, as the Born charges had missed their sum rule) (101 atoms): 1,759 s on 16 vCPUs (AMD EPYC)."]}